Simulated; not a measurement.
{"formula": "GeSi3O8", "space_group": "P3_221", "property": "point defect", "of": {"defect": "O vacancy", "site": ["O", "6c", 0.2095, 0.6407, 0.7957]}, "method": {"name": "DD-RSH-CAM supercell at one k-point, with the atoms held where r²SCAN left them after a search in PBEsol, and corrected for its size", "program": "VASP 6.6.1, with our DFT code for the band gap and the permittivities, and pydefect 0.10.1 for the correction", "known_error": "Seven anion vacancies' levels were 0.2 eV from measured ones on average."}, "notes": ["Only the nearest neighbours are listed, so longer bonds may be left out.", "In our tests on nine oxides of Zn, Cd or main-group metals, DD-RSH-CAM's gap was always wider than the measured one, by 0.7 eV on average. So this gap may be too wide, and levels may lie nearer one edge or both than is given.", "The remaining notes are on the crystal's structure and ground state.", "The gap in r²SCAN is typically 20 to 30% too narrow, by our tests."], "caution": "Some of these results are doubtful; see the notes after them.", "structure": {"cell": {"a": 9.877, "c": 5.465}, "sites": [["Ge", "3a", 0.2359, 0, "2/3"], ["Si", "3a", 0.7296, 0, "2/3"], ["Si", "6c", 0.232, 0.5026, 0.6811], ["O", "6c", 0.0582, 0.8527, 0.5585], ["O", "6c", 0.0658, 0.3701, 0.5717], ["O", "6c", 0.1408, 0.7072, 0.2306], ["O", "6c", 0.2095, 0.6407, 0.7957]], "relaxed_in": "r²SCAN", "starting_structure": "an ordered model of a disordered alloy, made by putting other elements into a structure from the Materials Project or the Crystallography Open Database and relaxing it with the learned potential PET-OMat"}, "values": {"host_band_gap_eV": 9.96, "stable_charges": [2, 0], "further_charges_may_be_stable": true, "transition_levels": [{"charges": "+2/0", "above_valence_band_eV": 4.78, "below_conduction_band_eV": 5.18}]}, "ground_state": {"method": "r²SCAN", "program": "our DFT code", "energy_above_hull_meV_per_atom": 22, "magnetic_order": "none"}, "notes_on_the_results": {"notes": ["Charges from +2 to 0 were calculated, in a supercell of 72 atoms whose images lie 9.9 Å apart. There, at one mean-value k-point, away from Γ, VASP relaxed ten defect structures with PBEsol, and then, with r²SCAN, the best at each charge that the defect held. A relaxation stops, often at its first step in the second functional, once it is predicted to gain under 4 meV more in the first or 8 meV in the second, and that gain is counted. One that runs out of steps may have up to 50 meV left. The size correction (after Kumagai and Oba) uses a static permittivity of 4.7 to 5.0 by axis. Of three sites it is on the one that is lowest at a charge of +2, by 0.12 and 0.66 eV in PBEsol. Its other charges were started only there, and on another site its levels may differ. Of the four sites that O has, only three were calculated.", "VASP then ran DD-RSH-CAM on three of the defect's structures and on the perfect cell, with the atoms held. Those are the states that were stable in r²SCAN or might become so, and the hybrid hasn't tested any other charge. The valence-band top is the perfect cell's highest level, moved by r²SCAN's step from its k-point to the true top, and the gap of 10.0 eV is DD-RSH-CAM's by our DFT code. DD-RSH-CAM's share of exact exchange falls from 100% at short range to 40% at long range, which is the inverse of the crystal's electronic permittivity, and is half way between at 0.3 Å.", "As the Fermi level rises through the gap, the defect's charge seems to go from +2 to 0. (+2/0) lies 4.78 eV above the valence-band top and 5.18 eV below the conduction-band bottom. It takes more than one electron at once (negative U), and there the charge +1 lies 1.32 eV higher. No negative state was found to be stable in the gap.", "Counting from the valence-band top, the study from r²SCAN's energies, in HSE06's gap of 7.0 eV, has (+2/0) at 2.88 eV. That puts (+2/0) 4.09 eV below HSE06's conduction-band bottom.", "At a charge of +2, one Si atom nearby moves 1.4 Å away from the site, and then has 4 O at 1.59 to 1.80 Å, while one other Si atom moves 1.1 Å away from the site. At a charge of 0, its 2 nearest Si (at first 1.62 Å away) move about 0.3 Å inwards.", "At a charge of 0, DD-RSH-CAM leaves a force of 1.0 eV/Å, net of any in the perfect cell, on an atom, so that state might gain up to some tenths of an eV by relaxing.", "No run was made at a negative charge, since the search stops where PBEsol shows no level of the defect's own for more electrons, so such a state isn't ruled out.", "The study in r²SCAN has these doubts, which the hybrid hasn't tested. A separate search, for the crystal's neutral vacancies, which our DFT code relaxed from a learned potential's guesses, found this defect lower, with a formation energy at the valence-band top of 1.54 eV at a charge of 0, though perhaps on another site. So a stable charge or a level may be missing or wrong here."]}, "run_times": {"this_property": ["Our DFT code, r²SCAN DFPT permittivity and Born charges with their ground state (36 atoms, 36 k-points, 36-point k-mesh for the density and further k-points of its own for the field's response): 36 s on 16 vCPUs (AMD EPYC).", "Our DFT code, RPA@r²SCAN dielectric matrix at one q-point with its ground state (36 atoms, 2 k-points, 1,926 empty bands, 150 eV screening cutoff): 79 s on 16 vCPUs (AMD EPYC).", "Our DFT code, DD-RSH-CAM single point (36 atoms, 16 k-points): 77 s on 16 vCPUs (AMD EPYC).", "Our DFT code, DD-RSH-CAM's screened stand-in single point with band energies (36 atoms, 16 k-points, bands at 1 k-point): 88 s on 16 vCPUs (AMD EPYC).", "Our DFT code, r²SCAN single point (36 atoms, 36 k-points): 25 s on 4 vCPUs (AMD EPYC).", "Our DFT code, HSE06 single point with band energies (36 atoms, 16 k-points, bands at 1 k-point): 73 s on 16 vCPUs (AMD EPYC).", "Our DFT code, r²SCAN single point with band energies (36 atoms, 45 k-points, bands at 4 k-points): 38 s on 4 vCPUs (AMD EPYC).", "Our DFT code, r²SCAN DFPT Γ-point phonons, permittivity and Born charges with their ground state (36 atoms, 36 k-points, 36-point k-mesh for the density and further k-points of its own for the field's response): 1.9 min on 16 vCPUs (AMD EPYC).", "pydefect, finite-size charge corrections, 10 runs: 2 to 3 s each on 4 vCPUs, summing to 22 s.", "Its runs, timed or not, include those on the perfect crystal, and the semilocal search for the defect's structures."]}}